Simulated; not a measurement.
{"formula": "ZnSiN2", "space_group": "Pna2_1", "property": "band gap", "method": {"name": "HSE06, without phonons or spin–orbit coupling, but for the values that name the coupling", "program": "dft"}, "notes": ["Coordinates of k are in the reciprocal axes of the conventional cell."], "values": {"band_gap_eV": 4.86, "gap_type": "indirect", "valence_top_at": "zone-boundary point k = (0, 0.5, 0.5)", "conduction_bottom_at": "Γ", "least_direct_gap_eV": 5.17, "least_direct_gap_at": "Γ", "band_gap_with_spin_orbit_eV": 4.86}, "structure": {"cell": {"a": 5.235, "b": 6.254, "c": 5.022}, "sites": [["Zn", "4a", 0.0837, 0.1245, 0], ["Si", "4a", 0.0727, 0.6251, 0.0009], ["N", "4a", 0.0555, 0.5988, 0.3468], ["N", "4a", 0.1077, 0.1519, 0.4055]], "relaxed_in": "r²SCAN", "starting_structure": "a calculated one from the Materials Project"}, "ground_state": {"method": "r²SCAN", "program": "dft", "energy_above_hull_meV_per_atom": 0, "band_gap_eV": 3.87, "magnetic_order": "none"}, "notes_on_the_results": {"notes": ["Spin–orbit coupling doesn't change the gap in r²SCAN on this structure, and so is taken not to change HSE06's."], "on_the_method": {"known_error": "In our tests on crystals other than halides to which it gave 4 to 6 eV, HSE06 missed 14 measured band gaps by 0.4 eV on average, nearly always too narrow, and 28 edges of absorption by as much, either way."}}, "run_times": {"this_property": ["HSE06 single point with band energies (16 atoms, 36 k-points, bands at 4 k-points): 45 s on 16 vCPUs (Intel Xeon).", "r²SCAN+SOC single point with band energies (16 atoms, 72 k-points, with a search for the band edges): 3.4 min on 16 vCPUs (AMD EPYC).", "Together these used 66 vCPU-minutes.", "Of these, the runs added for a study of the band edges with spin–orbit coupling used 54 vCPU-minutes."]}}